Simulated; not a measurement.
{"film": "amorphous Ga–Zn oxide (Ga:Zn = 1:1)", "defect": "one H in an oxygen vacancy", "series": "Single H atoms in oxygen vacancies in amorphous Ga–Zn oxide (Ga:Zn = 1:1), from site to site", "method": "Plane-wave PAW DFT in our DFT code, at the one k-point (¼, ¼, ¼) and at the film's own fixed lattice. r²SCAN found the structures, with the middle of a smooth cutoff at 330 eV in the searches and then at 540 eV. HSE06, DD-PBE0 and HISS are single points at those structures, at 510 eV. DD-PBE0 has 1/ε∞ = 0.306 of exact exchange, by the film's calculated ε∞, and HISS is a double range-separated hybrid. An even number of electrons was relaxed without spin, and then tested for a lower magnetic state in r²SCAN, but in the hybrids only at saddles with a narrow gap. \"HSE06, relaxed\" is no single point, but has each structure converged again in HSE06. At each charge DFT relaxed starting structures about the site, and for a full shell that stayed there a learned potential proposed more. The lowest form at the site was taken, which needn't be the lowest in the cell. Where hops were searched, it then settled, step by step, into any lower minimum that it reaches with its electrons kept, either over less than 0.2 eV or, if that minimum is no hop away, by a way no higher than its lowest hop. Values are for the settled form unless they say otherwise. Only forms with the H on metal were searched, and a hydroxyl beside trapped electrons may lie lower. Further electrons count as the defect's if a metal within 4.2 Å of the H has a good share of them, so their trap may be a new bond beside it. Some starts at −1 moved metals or an O by 1 to 3 Å to make room for one, and how fast such a form arises is unknown. The learned potential followed up only the first round of those starts, and only where that gave a new or lower form. A formation energy has the Fermi level at the conduction edge, counts O from ½O₂ and H from ½H₂ at rest, and has Kumagai and Oba's correction for a charge's images. A level (q/q′) is the Fermi level at which those charges tie. Levels are counted from the same method's conduction edge in the perfect cell, with its atoms at rest, so a negative one is in the gap and a positive one in the band. That edge is at Γ, from a 2×2×2 mesh. Electrons that spread over more than a quarter of the atoms are the band's, and give no value. Atoms' shares and charges, lengths and harmonic wavenumbers are r²SCAN's. A free energy adds the ideal gas and three modes for each atom that comes or goes, and no other change in the film's vibrations or edges. To see whether the glass itself had relaxed, each full shell's form was undone, with any missing O put back in the best of up to 25 holes. A form one hop away wasn't, and may include such a gain. It's the end of one of the lowest few hops, and others may end lower. In, Ga and Zn count as bonded to O within 2.65, 2.35 and 2.5 Å, and to H within 2.45, 2.2 and 2.25. A bond to O is broken or made if it passes that by 0.15 Å on both sides. Coordinates are in Å from the O, the vacant site, the H or the middle of two H.", "film's_making": "The film is modelled by 8 cubic, periodic and stoichiometric cells of 162 atoms, with no surface and no hydrogen of their own. A learned potential cooled each from a melt, at 10 K/ps from 1,900 to 700 K, at no pressure. r²SCAN relaxed the cells to zero pressure, though a cube keeps a shear stress of about 1 GPa, and aged them: it put a vacancy (neutral, and +2) or a proton at each O, or a hydride beside each metal atom, relaxed, undid that and relaxed again, and kept any form that was over 0.04 eV lower with no O–O or metal–metal bond. A wider search can still find lower ones. A sputtered or ALD film isn't made so, and its structure may differ.", "known_errors": "At 34 sites r²SCAN's search was repeated with twice the effort and another seed. Of their 60 forms, 49 kept their energy within 0.05 eV. Seven came out lower, by up to 0.4 eV (about 30% of r²SCAN's gap), and four higher, by up to 0.75. Forms in five compositions were relaxed again in cells eight times as large, in r²SCAN at the lower cutoff and with no new search. Some bare vacancies then gave their electrons to the band, and fell by 0.4 to 1.5 eV (30% of r²SCAN's gap or more), so the small cell can hold forms that a film wouldn't. They were all three neutral ones whose filled level lay within 0.3 eV of the conduction edge, three of 13 from there to 0.7, and seven of nine at +1 within 0.6, but none of 13 deeper forms. With electrons kept at the defect, 39 levels moved by 0.05 eV (root mean square; 4% of that gap), and 81 formation energies by 0.06, but 20 others, in which more than five atoms move over 0.5 Å, by 0.18 (15%). At the same structures, 16 r²SCAN levels differed in VASP by 0.04 eV, and 40 formation energies by 0.07 (root mean squares; 3 and 5% of the gap). From each method's conduction edge, 29 levels lay on average 0.57 eV higher in r²SCAN than in the RPA with G₀W₀'s edge, and 0.40 higher in HSE06 (19 and 14% of G₀W₀'s gap). DD-PBE0's and HISS's differed from the RPA's by 2 and 5% of it (root mean squares), though their gaps are 17% wider. Those tests were made before starts that rearrange the film were added at −1. With about twice the starts, that form's energy then stayed within 0.05 eV at 11 of 16 sites, fell at two, by up to 0.7 eV (about half of r²SCAN's gap), and rose at three, by up to 0.5. In cells eight times as large, 20 forms with two electrons trapped beside one H were relaxed again too. Five of the nine whose filled level lay over r²SCAN's conduction edge or within 0.3 eV of it gave them to the band, but none of 11 deeper ones. With their electrons kept, their levels moved by 0.05 eV (root mean square; 3% of r²SCAN's gap). ", "lab_check": "We found no measured thermodynamic level or formation energy of this defect in an amorphous film, so those and their trends with composition are unchecked. In crystalline ZnO, r²SCAN makes H on an O site a shallow donor, as is observed. Five of hydrogen's harmonic wavenumbers in crystalline ZnO and In₂O₃ were 5.3% from measured ones in r²SCAN (root mean square, with the stretches' anharmonicity taken out), which just misses our bar of 5%. This defect's two were 8% low and 5% high. HSE06's gap of amorphous InGaZnO₄ is 21% under measured ones, and DD-PBE0's and HISS's are 8 to 9% over.", "cell": {"atoms": "Ga36 Zn36 O90", "side_Å": 12.65, "film's_density_g/cm³": 5.17}, "site": "cell 8, site 138 (Ga2Zn), an O that was chosen at random, apart from its cell's others", "that_O_in_the_perfect_film": {"its_metals_(and_how_many_O_each_has)": "Ga at 1.87 Å (4 O), Ga at 1.88 Å (4 O), Zn at 1.95 Å (4 O)", "Bader_charge_e": -1.31, "electron's_potential_energy_over_the_mean_at_O_eV": -0.35, "atoms_within_3.5_Å_xyz": "O 0.00 0.00 0.00; Ga -0.71 -1.52 0.82; Ga 1.86 0.27 -0.06; Zn -1.27 1.47 -0.22; O 2.51 -0.26 1.55; O -2.76 0.53 -1.11; O 0.55 -2.40 1.79; O -1.49 -2.67 -0.43; O 2.36 2.13 -0.21; O 0.76 2.20 2.19; O -2.15 -1.30 2.00; O 2.87 -0.53 -1.33; O -2.14 1.84 1.57; O -0.61 3.20 -0.81; O 1.14 -2.90 -1.45; Zn 1.67 0.69 2.98"}, "cell's_gap_eV": {"r²SCAN": 1.34, "HSE06": 2.56, "DD-PBE0": 3.82, "HISS": 3.46, "HSE06, relaxed": 2.6}, "calculated_static_permittivity_in_the_correction": 10.8, "charges": [{"charge": "+1", "starting_structures": "29", "hydrogen_is": "H on metal", "hydrogen": [{"nearest_O_Å": 2.776, "its_metals": "Ga at 1.65 Å (3 O), Zn at 1.78 Å (3 O)", "Bader_charge_e": -0.44}], "from_the_chosen_site_Å": 0.47, "film's_change": {"furthest_move": "Ga by 1.23 Å", "move_over_0.5_Å": "2 Ga", "bonds_broken": "1 Ga–O and 1 Zn–O", "bonds_made": "3 Ga–O"}, "atoms_within_3.5_Å_xyz": "H 0.00 0.00 0.00; Ga -0.43 -1.43 0.70; Zn -0.94 1.47 -0.35; O -2.38 0.58 -1.30; O -1.08 -2.61 -0.59; O -1.85 -1.22 1.86; O 0.89 -2.25 1.65; O -1.81 1.86 1.39; O 1.04 2.11 1.82; O 2.91 -0.34 1.33; Ga -0.50 1.83 2.74; O -0.24 3.17 -1.01; O 1.55 -2.58 -1.56; Zn 2.00 0.69 2.68", "H's_wavenumbers_cm⁻¹": [1600, 926, 638], "formation_energy_eV": {"r²SCAN": 4.3, "HSE06": 4.44, "DD-PBE0": 4.99, "HISS": 5.0, "HSE06, relaxed": 4.45}, "of_which_the_images'_correction_in_r²SCAN_eV": 0.13, "a_lower_form_one_hop_away": {"hop": "from H on metal to a hydroxyl", "barrier_in_r²SCAN_eV": 1.44, "formation_energy_eV": {"r²SCAN": 4.24, "HSE06": 4.37, "DD-PBE0": 5.01, "HISS": 5.22, "HSE06, relaxed": 4.38}}, "to_add_for_a_free_energy_eV": {"for its O, against 0.2 bar of O₂": {"100 °C": -0.39}, "for its H, against 0.05 bar of H₂": {"100 °C": 0.31}, "note": "Those two gases can't be in equilibrium together. In H₂, water sets a far lower potential for O, which wasn't calculated."}}, {"charge": "0", "starting_structures": "11, of which 1 gave electrons to the conduction band", "hydrogen_is": "H on metal", "hydrogen": [{"nearest_O_Å": 2.772, "its_metals": "Ga at 1.62 Å (3 O), Zn at 1.93 Å (3 O)", "Bader_charge_e": -0.43}], "trapped_electrons": {"of_the_highest_filled_level": "Ga with 3 O has 31% (and gains 0.55 e), Zn with 3 O has 9% (and gains 0.14 e)", "closest_of_those_metals": "Ga–Zn at 2.92 Å, against 3.21 in the perfect film"}, "from_the_chosen_site_Å": 0.84, "film's_change": {"furthest_move": "Zn by 0.74 Å", "move_over_0.5_Å": "1 Zn", "bonds_broken": "1 Zn–O", "bonds_made": "1 Zn–O"}, "trapped_electrons'_Kohn–Sham_level_eV": {"r²SCAN": -0.77, "HSE06": -1.44, "DD-PBE0": -2.57, "HISS": -2.09, "HSE06, relaxed": -1.42}, "formation_energy_eV": {"r²SCAN": 4.83, "HSE06": 4.76, "DD-PBE0": 4.83, "HISS": 5.09, "HSE06, relaxed": 4.76}}, {"charge": "−1", "starting_structures": "54, of which 2 gave electrons to the conduction band, 3 went to another place or bonding and 4 trapped their charge elsewhere in the film", "hydrogen_is": "H on metal", "hydrogen": [{"nearest_O_Å": 2.714, "its_metals": "Ga at 1.54 Å (3 O)", "Bader_charge_e": -0.4}], "trapped_electrons": {"of_the_highest_filled_level": "Ga with 3 O has 26% (and gains 0.84 e), Zn with 3 O has 17% (and gains 0.35 e)", "closest_of_those_metals": "Ga–Zn at 2.50 Å, against 3.21 in the perfect film"}, "from_the_chosen_site_Å": 1.27, "film's_change": {"furthest_move": "Zn by 0.86 Å", "move_over_0.5_Å": "1 Zn", "bonds_broken": "1 Zn–O", "bonds_made": "1 Ga–O and 1 Zn–O"}, "atoms_within_3.5_Å_xyz": "H 0.00 0.00 0.00; Ga 1.37 0.03 0.71; Zn -1.97 0.77 0.88; O 1.79 1.90 0.74; O 2.60 -0.90 -0.34; O 0.48 1.80 -2.15; Ga -1.70 -1.59 1.64; O -1.36 2.66 0.25; O 1.80 -0.60 2.37; O 0.40 -3.08 -0.41; Zn 2.13 2.17 -1.18; Ga 1.87 -2.31 -1.33; Ga -0.97 2.80 -1.54; Zn 0.23 3.04 1.64", "H's_wavenumbers_cm⁻¹": [1953, 627, 596], "trapped_electrons'_Kohn–Sham_level_eV": {"r²SCAN": -0.59, "HSE06": -1.28, "DD-PBE0": -2.37, "HISS": -1.85, "HSE06, relaxed": -1.29}, "formation_energy_eV": {"r²SCAN": 4.62, "HSE06": 4.23, "DD-PBE0": 3.78, "HISS": 4.21, "HSE06, relaxed": 4.21}, "of_which_the_images'_correction_in_r²SCAN_eV": 0.12, "to_add_for_a_free_energy_eV": {"for its O, against 0.2 bar of O₂": {"100 °C": -0.39}, "for its H, against 0.05 bar of H₂": {"100 °C": 0.31}, "note": "Those two gases can't be in equilibrium together. In H₂, water sets a far lower potential for O, which wasn't calculated."}}], "level_(+1/−1)_from_the_conduction_edge_eV": {"r²SCAN": 0.16, "HSE06": -0.1, "DD-PBE0": -0.61, "HISS": -0.4, "HSE06, relaxed": -0.12}, "that_level_with_the_lower_forms_one_hop_away_eV": {"r²SCAN": 0.19, "HSE06": -0.07, "DD-PBE0": -0.61, "HISS": -0.5, "HSE06, relaxed": -0.09}, "stable_charge_at_the_conduction_edge,_before_any_hop": {"r²SCAN": "+1", "HSE06": "−1", "DD-PBE0": "−1", "HISS": "−1", "HSE06, relaxed": "−1"}, "those_methods_agree_on_it": false, "note_on_the_runs": "A run of rough relaxations has up to four, with the time of all and the steps of the longest.", "run_times": ["rough r²SCAN relaxations of a search, in our DFT code, 37 runs (162 atoms): 56 to 1,898 s each on 4 vCPUs (AMD EPYC, Intel Xeon).", "relaxations with a learned potential, and not DFT, 2 runs (162 atoms): 4 to 6 s each on one shared H100.", "r²SCAN relaxation and single point, in our DFT code, 4 runs (162 atoms): 144 to 352 s each on 8 vCPUs (AMD EPYC).", "single points in HSE06, DD-PBE0, HISS, with the search for lower states, in our DFT code, 4 runs (162 atoms): 40 to 115 s each on one H100.", "HSE06 relaxation and single point, in our DFT code, 4 runs (162 atoms): 22 to 54 s each on one H100.", "r²SCAN force constants by finite differences, in our DFT code, 3 runs (162 atoms): 256 to 587 s each on 8 vCPUs (Intel Xeon).", "the molecule O₂ in each method, in our DFT code (2 atoms): 79 s on one H200.", "the molecule H₂ in each method, in our DFT code (2 atoms): 50 s on one H200.", "single points in r²SCAN, HSE06, DD-PBE0, HISS, with the search for lower states, in our DFT code (162 atoms): 129 s on one H100.", "single points in HSE06, with the search for lower states, in our DFT code (162 atoms): 43 s on one H100."]}